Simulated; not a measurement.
{"formula": "ScIrF6", "space_group": "R-3", "property": "electric field gradients and quadrupole couplings", "method": {"name": "r²SCAN", "program": "dft", "known_error": "These runs use's own PAW data, which differ from the ground state's."}, "notes": ["The gradients are for atoms at rest. Vzz is the tensor's principal value of largest size. A coupling is the size of eQVzz/h, for the isotope's tabulated quadrupole moment Q (Stone, IAEA, INDC(NDS)-0833, 2021).", "Spin–orbit coupling is left out, which can move the gradients at and beside Ir. In our tests it moved some heavy elements' by next to nothing, and Bi's in Bi₂Se₃ by over half.", "The remaining notes are on the crystal's structure and ground state.", "In our tests on compounds of Rh, Ir, Pd, Pt or Au with oxygen or a halogen, the gap in r²SCAN was typically 30 to 50% narrower than HSE06's, which may itself be too wide.", "With spin–orbit coupling a gap in r²SCAN is usually too narrow, so it needn't be nearer the real one than the gap without."], "values": {"sites": {"Sc": {"Vzz_1e21_V_per_m2": -0.74, "asymmetry": 0.0, "isotope": "45Sc", "quadrupole_coupling_size_MHz": 3.91, "highest_NQR_line_MHz": 0.839}, "Ir": {"Vzz_1e21_V_per_m2": 0.72, "asymmetry": 0.0, "Vzz_axis": "along c", "isotope": "191Ir", "quadrupole_coupling_size_MHz": 14.3, "highest_NQR_line_MHz": 7.15}, "F": {"Vzz_1e21_V_per_m2": 15.3, "asymmetry": 0.13}}}, "structure": {"cell": {"a": 5.144, "c": 14.101}, "sites": [["Sc", "3a", 0, 0, 0], ["Ir", "3b", 0, 0, 0.5], ["F", "18f", 0.0029, 0.3694, 0.2502]], "relaxed_in": "r²SCAN", "starting_structure": "a calculated one from the Alexandria database"}, "ground_state": {"method": "r²SCAN", "program": "dft", "energy_above_hull_meV_per_atom": 20, "magnetic_order": "none"}, "notes_on_the_results": {"notes": ["By Löwdin's projections in the DFT code, Ir's d orbitals hold 7.09 electrons, and dxy + dx²−y² − (dxz + dyz)/2 − dz² is +0.04, with z along the axis of Vzz. These counts move charge from anions to cations, so they compare only between sites with like neighbours, and to about 0.03 electron. A positive imbalance makes Vzz more positive, but uneven p orbitals, which aren't counted, often outweigh it.", "The gradient at Ir is less sure than the known error says."]}, "run_times": {"this_property": ["r²SCAN single point with electric field gradients (8 atoms, 7×7×7 k-mesh): 9 s on 4 vCPUs (Intel Xeon).", "r²SCAN single point (8 atoms, 7×7×7 k-mesh): 8 s on 4 vCPUs (AMD EPYC).", "Together these used 68 vCPU-seconds."]}}